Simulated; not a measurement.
{"formula": "Sr2Ti2O5", "space_group": "Cc", "property": "a calculation that gave no result", "of": {"calculation": "magnetocrystalline anisotropy", "settings": {"functional": "r2SCAN", "self-consistent": false}}, "method": {"name": "magnetocrystalline anisotropy, for the crystal as relaxed in r²SCAN+U (U = 1.4 eV on Ti)", "program": "dft"}, "notes": ["The remaining notes are on the crystal's structure and ground state.", "r²SCAN+U can choose the wrong magnetic order, or give one to a crystal that really has none.", "A U can give moments to a compound with one d electron that really has none, as it does the metal SrVO₃, and VO₂, whose ions really pair.", "With a U, an order of the d orbitals can distort a crystal far more than it really does."], "caution": "The crystal's structure or ground state is in some doubt; see the notes after the results.", "structure": {"cell": {"a": 16.951, "b": 5.696, "c": 5.593, "beta": 109.23}, "sites": [["Sr", "4a", 0, 0.2329, 0], ["Sr", "4a", 0.2154, 0.2668, 0.2175], ["Ti", "4a", 0.1074, 0.25, 0.6099], ["Ti", "4a", 0.3577, 0.1824, 0.8215], ["O", "4a", 0.102, 0.4917, 0.3604], ["O", "4a", 0.1136, 0.0057, 0.8569], ["O", "4a", 0.245, 0.2818, 0.7524], ["O", "4a", 0.3579, 0.1316, 0.4718], ["O", "4a", 0.4707, 0.2814, 0.9789]], "relaxed_in": "r²SCAN+U (U = 1.4 eV on Ti)", "starting_structure": "a calculated one from the Materials Project"}, "ground_state": {"method": "r²SCAN+U", "program": "dft", "energy_above_hull_meV_per_atom": 60, "magnetic_order": "ferromagnetic", "kind_of_order_is_decided_in_this_method": false}, "notes_on_the_results": {"notes": ["The anisotropy is not settled, since r²SCAN loses the gap that the crystal has in its ground state; and since the spins' response to spin–orbit coupling could not be solved in second variation. The finest k-mesh has 135 points, with a smearing of 0.1 eV.", "The remaining notes are on the crystal's structure and ground state.", "The crystal's relaxation began in space group Ima2 with 18 atoms in the primitive cell, and didn't keep that symmetry.", "The lowest calculated mixture of competing phases rests on the fitted energy of Ti, with which that metal's compounds are usually off by 0.1 eV for each of its atoms, and seldom by over 0.3. Alloys and other metal-rich compounds of Ti are left out in r²SCAN+U, and one of them might lower the mixture.", "The magnetic order is undecided, since an order that lay near or below parallel spins in rougher runs has no final run on this structure."]}, "run_times": {"this_calculation": ["r²SCAN single point with force-theorem magnetic anisotropy, stopped by an error (18 atoms, 64 k-points, spin-polarised): 80 s on 16 vCPUs (Intel Xeon).", "r²SCAN single point, 2 runs (18 atoms, spin-polarised): 49 s (64 k-points) and 92 s (135 k-points) on 16 vCPUs (Intel Xeon).", "pymatgen, Ewald sums of magnetic dipoles: 2 s on 4 vCPUs (AMD EPYC).", "Together these used 59 vCPU-minutes."]}}